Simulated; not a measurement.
{"formula": "Cr2O3", "space_group": "R-3c", "property": "surface energy and band edges", "of": {"face": "(1 0 -1 1)", "termination": "O, with Cr at 0.40 Å, O at 0.80 Å and Cr at 1.20 Å beneath it as cut"}, "method": {"name": "r²SCAN+U (U = 1 eV on Cr) on a slab, with HSE06 for the band edges that are marked so", "program": "dft", "known_error": "Magnets with a gap are untested, and on ten faces of other crystals ionisation energies were on average 0.8 eV too low in r²SCAN and 0.4 eV off in HSE06, and up to 1.7 and 1.1 too low. No slab in those tests had a U."}, "notes": ["The slab was started in the crystal's magnetic order, and no other was tried at the face.", "The band edges are the crystal's own, and leave out the face's states in the gap.", "The moments are sizes, for each element's outermost atoms, however deep those lie. Each is within a sphere whose radius is about 0.4 of its atom's shortest bond, so a change in that bond at the face changes the value by that alone.", "The cut breaks 25.3 Cr–O (1.97 to 2.02 Å) bonds per nm², for the two new faces together.", "With a U, the d or f electrons at a face may have several states, and no other was sought.", "The slab is bare and stoichiometric. A learned potential (PET-OMat) chose its cut and starting positions, from which r²SCAN+U relaxed it, with its middle held. A reconstruction may have been missed.", "The remaining notes are on the crystal's structure and ground state.", "In our tests on oxides, the gap in r²SCAN with a U missed measured ones by 0.5 eV on average, and was about as often too wide as too narrow.", "r²SCAN+U can choose the wrong magnetic order, or give one to a crystal that really has none."], "structure": {"cell": {"a": 4.967, "c": 13.635}, "sites": [["Cr", "12c", 0, 0, 0.1525], ["O", "18e", 0.3057, 0, 0.25]], "relaxed_in": "r²SCAN+U (U = 1 eV on Cr)", "starting_structure": "a measured one from the Crystallography Open Database", "slab": {"atoms": 50, "thickness_A": 20.5, "surface_cell": {"a": 4.97, "b": 5.37, "gamma": 117.5}}}, "values": {"surface_energy_J_per_m2": 2.65, "ionisation_energy_eV": 6.29, "electron_affinity_eV": 3.26, "ionisation_energy_hse06_eV": 7.2, "electron_affinity_hse06_eV": 2.68, "gap_at_face_eV": 1.57, "filled_surface_states_above_valence_top_eV": 0.81, "empty_surface_states_below_conduction_bottom_eV": 0.65, "tensile_surface_stress_averaged_over_directions_N_per_m": 0.3, "outer_atoms_move_out_from_slab_middle_A": {"O": -0.02}, "moment_within_spheres_of_topmost_atoms_μB": {"Cr": 2.17}, "their_moment_within_spheres_in_the_crystal_μB": {"Cr": 2.4}}, "measured": ["Measured on Cr2O3 (R-3c): electron affinity 3.93 eV."], "ground_state": {"method": "r²SCAN+U", "program": "dft", "energy_above_hull_meV_per_atom": 0, "magnetic_order": "antiferromagnetic"}, "run_times": {"this_property": ["The learned potential PET-OMat, first guess at the structure, which DFT may not use (10 atoms): 9 s on 4 vCPUs (Intel Xeon).", "The learned potential PET-OMat, screening and relaxations of candidate slabs, 3 runs (at most 96 atoms): from 40 s (1 face) to 4.1 min (13 faces) on 16 vCPUs (AMD EPYC), summing to 5.6 min.", "r²SCAN+U relaxation in a fixed cell (30 atoms, 12 k-points, spin-polarised, cell with vacuum, 4 steps): 28 s on 16 vCPUs (Intel Xeon).", "r²SCAN+U single point, 3 runs (spin-polarised): from 8 s (10 atoms, 150 k-points) to 88 s (30 atoms, 20 k-points, cell with vacuum) on 4 vCPUs, summing to 2.0 min.", "r²SCAN+U relaxation in a fixed cell, 8 runs (spin-polarised, cell with vacuum): from 15 s (50 atoms, 16 k-points, 3 steps) to 6.0 min (100 atoms, 32 k-points, 5 steps) on 16 vCPUs, summing to 16 min.", "r²SCAN+U single point, 10 runs (spin-polarised): from 7 s (30 atoms, 25 k-points, cell with vacuum) to 22 min (100 atoms, 66 k-points, cell with vacuum) on 16 vCPUs, summing to 41 min.", "r²SCAN+U single point, 3 runs (spin-polarised): from 31 s (10 atoms, 120 k-points) to 50 s (30 atoms, 9 k-points, cell with vacuum) on 4 vCPUs (Intel Xeon), summing to 2.0 min.", "r²SCAN+U single point with band energies, 3 runs (50 atoms, spin-polarised, cell with vacuum): from 43 s (25 k-points, bands at 14 k-points) to 3.4 min (20 k-points, bands at 38 k-points) on 16 vCPUs, summing to 6.1 min.", "r²SCAN+U single point with band energies, 2 runs (10 atoms, bands at 1 k-point, spin-polarised): 10 s (4×4×4 k-mesh) and 11 s (108 k-points) on 4 vCPUs (Intel Xeon).", "HSE06 single point with band energies (10 atoms, 4×4×4 k-mesh, bands at 3 k-points, spin-polarised): 18 s on 16 vCPUs (AMD EPYC).", "HSE06 single point, 4 runs (spin-polarised, cell with vacuum): from 55 s (30 atoms, 9 k-points) to 19 min (60 atoms, 15 k-points) on 16 vCPUs, summing to 24 min.", "Together these used 25 vCPU-hours.", "These runs were for 4 cuts of its faces together."]}}